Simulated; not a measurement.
{"formula": "Rh2NiSb", "space_group": "I4/mmm", "property": "orbital make-up of the electronic states", "method": {"name": "r²SCAN, with Löwdin's projections of the states", "program": "our DFT code", "known_error": "In our tests on 61 crystals, our DFT code and VASP agreed within 0.05 eV on a centre and 1 point on a share nine times in ten, but another choice of orbitals often changes a share by 10 to 60% of itself, and typically moves a centre by 0.1 eV, or by 0.3 for an early metal's d and 0.7 for a metal's p."}, "notes": ["Our DFT code projects the states on free atoms' orbitals, made orthogonal by Löwdin's method, and our own script averages over energy, so counts and shares are approximate.", "A shell's centre is the mean energy of the middle 80% of its filled states, over all its element's atoms, and its marks are the means around their 10% and 90% points. Its count includes its share of the bonds, so a formally empty shell has one too.", "Energies are from the Fermi level, and states are counted down to −12 eV, or −17 for Sb 5s and Sb 5p. A shell may have gaps between its marks, so its centre is a mean and needn't be a level. Weight in a distant band can pull a mark far out, and the centre too.", "Densities of states are of both spins, and are converged to about 5%, except beside narrow peaks and in dips. Those at the Fermi level are averaged over about 0.1 eV, so beside a steep edge they take in its tail.", "The rest of the states lies in shells that aren't named, such as most elements' outer s, or in no orbital, as between the atoms. Most metals' empty p shells aren't projected on, so their neighbours' counts and shares take in part of that weight.", "These states are calculated without spin–orbit coupling, which would split Sb 5p.", "The remaining notes are on the crystal's structure and ground state.", "r²SCAN can give a metal moments that are too large, or that the real one lacks, and can choose the wrong order."], "caution": "The crystal's structure or ground state is in some doubt; see the notes after the results.", "values": {"filled_shells": {"Rh 4d": {"electrons_per_atom": 8.5, "centre_eV": -2.82, "lower_mark_eV": -5.3, "upper_mark_eV": -0.9}, "Ni 3d": {"electrons_per_atom": 8.8, "centre_eV": -1.83, "lower_mark_eV": -3.8, "upper_mark_eV": -0.5}, "Sb 5s": {"electrons_per_atom": 1.5, "centre_eV": -11.07, "lower_mark_eV": -11.9, "upper_mark_eV": -6.1}, "Sb 5p": {"electrons_per_atom": 3.2, "centre_eV": -5.19, "lower_mark_eV": -6.9, "upper_mark_eV": -1.9}}, "states_at_the_fermi_level_per_eV_per_atom": 0.69, "mean_states_per_eV_per_atom_in_ranges_from_the_fermi_level": {"−1.5 to 0 eV": 1.36, "−0.3 to 0 eV": 0.82, "0 to 0.3 eV": 0.68, "0 to 1.5 eV": 0.56}, "shares_at_the_fermi_level_percent": {"Ni 3d": 49, "Rh 4d": 41, "Sb 5p": 5, "Sb 5s": 1, "the rest": 4}, "states_at_the_fermi_level_per_eV_per_atom_of_its_element": {"Rh 4d": 0.57, "Ni 3d": 1.34, "Sb 5s": 0.018, "Sb 5p": 0.14}}, "structure": {"cell": {"a": 4.034, "c": 7.087}, "sites": [["Rh", "4d", 0, 0.5, 0.25], ["Ni", "2a", 0, 0, 0], ["Sb", "2b", 0, 0, 0.5]], "relaxed_in": "r²SCAN", "starting_structure": "a calculated one from the Alexandria database"}, "ground_state": {"method": "r²SCAN", "program": "our DFT code", "energy_above_hull_meV_per_atom": 23, "magnetic_order": "antiferromagnetic"}, "notes_on_the_results": {"notes": ["Within 1.5 eV of the Fermi level the density of states, per eV and atom and averaged over about 0.1 eV, is highest (2.19) at the lower end of that range. Within 1.5 eV of the Fermi level it is lowest (0.38) at +0.60 eV.", "The remaining notes are on the crystal's structure and ground state.", "In its magnetic order, a distortion strains the crystal by up to 0.2% and shifts atoms by up to 0.01 Å, which is averaged out in the structure that is given."]}, "run_times": {"this_property": ["Our DFT code, r²SCAN single point with density of states (16 atoms, 225 k-points, 1,280-point k-mesh for the density of states, spin-polarised): 81 s on 16 vCPUs (AMD EPYC)."]}}